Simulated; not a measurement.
{"material": "amorphous B₃₁Si₃₁Na₂₅P₁₃ oxide", "family": "silicate glasses and oxynitrides", "design": {"base": "Si", "second": "B", "second_percent": 31, "third": "Na", "third_percent": 25, "fourth": "P", "fourth_percent": 13, "nitrogen": 0}, "nominal_atomic_percent": {"B": 12.23, "Na": 9.86, "O": 60.55, "P": 5.13, "Si": 12.23}, "method": "One cell of this glass, which learned potentials quenched from the melt and DFT then relaxed. One cell's values scatter about the glass's. Springs kept the hot anions from pairing. So fast a quench leaves more disorder than a real glass has, and the composition may really crystallise or unmix. VASP then calculated the cells in r²SCAN+rVV10 at one k-point, without spin. A cell counts as relaxed if no force is over 0.15 eV/Å. A learned potential proposes how the ions follow a strain or a field, and directions in which it slides are pinned. That can leave one cell's modulus a fifth too high. The moduli are Voigt's averages, an upper bound. Neighbours are counted within 1.32 times the cation's usual distance to its three nearest anions, and their means are over the cations. The mean bond length averages each kind of bond's median. The formation energy is from the elements' crystals and molecules, whose runs had their own cutoff and k-meshes, with no correction. The electrons' responses are plain r²SCAN's. The spectrum is of independent electrons on a finer mesh, with the empty bands raised by HSE06's shift. Tauc's line is fitted where α is 30,000 to 200,000 per cm, and no gap is given where it ends well below the cells' lowest transitions. The index is at 633 nm, from ε∞ in a finite field, with that spectrum's dispersion.", "check_against_measurements": {"summary": "Against measurements on dense films and bulk glasses of oxides and oxynitrides, this method's mean error, and its root-mean-square error in a change, were: density 1% low and 5% (45 cases); Young's modulus 18% low and 21% (29 cases); index 1% high and 3% (34 cases); dielectric constant κ 3% low and 37% (76 cases); Tauc gap 13% low and 23% (31 cases, and 1 with no value). Over amorphous materials of all sorts, they were 1% high and 2% for 50 bond lengths, and 1% high and 13% for 53 coordination numbers. No formation energy or thermal conductivity was compared.", "properties": {"density": {"bar": "met", "least_change_taken_as_resolved": "12%"}, "Young's modulus": {"bar": "missed, with an error in a change of 21% (23% among films), against a bar of 11% and 64% for predicting no change", "least_change_taken_as_resolved": "26%"}, "refractive index": {"bar": "missed, with an error in a change of 4.1% among films, against a bar of 3.5% and 19% for predicting no change", "least_change_taken_as_resolved": "7%"}, "dielectric constant κ": {"bar": "missed, with an error in a change of 37% (45% among films), against a bar of 15% and 90% for predicting no change", "least_change_taken_as_resolved": "57%"}, "Tauc gap": {"bar": "missed, with an error in a change of 23%, against a bar of 9% and 39% for predicting no change", "least_change_taken_as_resolved": "26%"}, "mean bond length": {"bar": "missed, with an error in a change of 2.7% among films, against a bar of 2% and 22% for predicting no change", "least_change_taken_as_resolved": "4%"}, "mean coordination number": {"bar": "missed, with an error in a change of 13% (15% among films), against a bar of 10% and 69% for predicting no change", "least_change_taken_as_resolved": "17%"}}}, "atoms_in_the_cell": {"B": 13, "Na": 10, "O": 61, "P": 5, "Si": 12}, "density_g_per_cm3": 2.183, "mean_coordination": 4.075, "mean_bond_length_angstrom": 1.812, "formation_energy_ev_per_atom": -2.617, "static_dielectric_constant": 4.886, "refractive_index": 1.468, "tauc_gap_ev": 6.719, "electronic_dielectric_constant": 2.129, "hse06_gap_between_levels_at_gamma_ev": 5.352, "failures": ["It gave no elastic constants. They came out unstable, which this method's noise can cause."], "structure_from_the_learned_potential": {"cubic_cell_side_angstrom": 11.271, "positions_angstrom": {"B": [[10.625, 7.813, 2.827], [2.62, 2.986, 2.033], [3.812, 2.177, 10.323], [2.199, 4.029, 11.127], [8.535, 3.246, 8.583], [8.259, 8.477, 3.526], [10.123, 1.9, 10.114], [3.988, 4.901, 2.783], [7.993, 0.85, 0.849], [1.321, 0.952, 1.761], [0.089, 8.176, 0.315], [1.454, 0.55, 8.171], [1.038, 2.725, 7.135]], "Na": [[4.25, 7.654, 4.789], [6.126, 11.032, 6.552], [5.565, 8.07, 8.606], [10.065, 5.065, 0.218], [6.401, 4.682, 7.425], [8.666, 8.353, 11.182], [2.643, 4.839, 5.196], [10.398, 10.458, 2.089], [2.331, 9.125, 7.737], [6.712, 5.495, 3.811]], "O": [[5.712, 11.142, 10.598], [10.328, 0.579, 10.079], [10.51, 8.151, 1.524], [8.241, 9.724, 2.854], [0.148, 3.743, 6.895], [7.252, 3.205, 9.052], [2.82, 3.103, 10.314], [10.778, 5.43, 8.793], [6.622, 4.401, 0.026], [6.112, 5.938, 9.331], [10.116, 6.029, 6.341], [7.147, 7.993, 4.112], [8.035, 10.909, 0.008], [4.016, 9.795, 9.226], [2.343, 0.197, 7.213], [5.963, 9.798, 1.943], [1.469, 7.287, 9.141], [7.566, 1.991, 0.125], [9.434, 7.778, 3.546], [10.331, 7.948, 8.15], [1.192, 10.873, 9.132], [1.903, 3.781, 1.146], [5.104, 2.526, 10.407], [4.446, 5.577, 3.808], [2.159, 2.671, 6.358], [8.807, 4.113, 7.549], [1.808, 9.556, 4.757], [6.117, 6.767, 0.465], [8.284, 6.156, 10.686], [0.806, 1.776, 8.12], [3.664, 10.153, 3.103], [4.207, 7.95, 1.835], [6.775, 6.122, 5.9], [4.096, 5.33, 1.442], [9.566, 2.548, 9.07], [7.186, 0.639, 2.062], [1.131, 0.509, 0.41], [9.596, 3.6, 2.029], [0.546, 7.598, 3.43], [9.362, 1.064, 1.394], [1.217, 11.096, 2.704], [2.14, 7.082, 5.567], [4.622, 1.495, 6.593], [3.713, 6.988, 10.693], [11.046, 8.452, 5.761], [7.416, 0.19, 8.787], [1.772, 5.219, 10.6], [1.447, 7.732, 0.477], [11.173, 9.533, 11.046], [0.214, 1.918, 2.171], [3.476, 0.834, 10.137], [5.8, 8.591, 6.382], [2.572, 1.645, 1.98], [8.461, 8.189, 6.341], [3.381, 3.646, 2.963], [6.433, 10.899, 4.245], [7.09, 9.139, 9.847], [3.757, 10.19, 0.442], [2.77, 0.735, 4.726], [10.51, 2.713, 11.186], [10.677, 7.218, 10.683]], "P": [[6.833, 5.834, 10.635], [4.241, 10.749, 10.327], [6.9, 10.65, 2.883], [10.208, 2.38, 1.469], [7.168, 10.626, 9.981]], "Si": [[2.335, 10.763, 3.822], [6.639, 2.947, 10.551], [9.935, 7.649, 6.59], [1.118, 8.074, 4.907], [11.108, 6.983, 9.157], [3.139, 1.292, 6.211], [2.107, 6.812, 10.592], [10.288, 4.795, 7.37], [0.359, 10.981, 10.542], [6.97, 7.685, 5.807], [4.362, 9.551, 1.824], [4.523, 6.743, 0.814]]}}, "structure_relaxed_by_dft": {"cubic_cell_side_angstrom": 11.182, "positions_angstrom": {"B": [[10.543, 7.807, 2.84], [2.694, 2.91, 2.0], [3.767, 2.126, 10.27], [2.182, 3.986, 11.047], [8.421, 3.195, 8.424], [8.168, 8.41, 3.542], [10.062, 1.891, 9.977], [3.999, 4.814, 2.804], [7.974, 0.809, 0.814], [1.357, 0.897, 1.728], [0.109, 8.091, 0.31], [1.523, 0.617, 8.064], [1.022, 2.758, 6.974]], "Na": [[4.125, 7.633, 4.749], [6.12, 11.037, 6.559], [5.438, 7.924, 8.523], [9.897, 4.969, 0.156], [6.031, 4.395, 7.238], [8.673, 8.248, 10.94], [2.499, 4.942, 5.228], [10.366, 10.389, 2.105], [2.401, 9.101, 7.617], [6.618, 5.417, 3.881]], "O": [[5.652, 10.988, 10.587], [10.239, 0.565, 9.918], [10.45, 8.125, 1.525], [8.182, 9.685, 2.917], [0.115, 3.75, 6.694], [7.134, 3.09, 8.874], [2.768, 3.044, 10.225], [10.688, 5.333, 8.672], [6.703, 4.334, 11.129], [5.953, 5.77, 9.177], [9.959, 6.042, 6.266], [7.045, 7.922, 4.111], [7.981, 10.751, 0.005], [3.94, 9.632, 9.264], [2.558, 0.363, 7.223], [5.905, 9.783, 2.032], [1.459, 7.22, 9.051], [7.557, 1.93, 0.059], [9.334, 7.698, 3.525], [10.158, 7.862, 8.177], [1.212, 10.819, 8.983], [1.96, 3.762, 1.177], [5.054, 2.488, 10.373], [4.313, 5.539, 3.852], [2.179, 2.761, 6.244], [8.688, 4.041, 7.373], [1.703, 9.648, 4.941], [6.157, 6.678, 0.36], [8.235, 6.1, 10.31], [0.783, 1.789, 7.937], [3.591, 9.873, 3.231], [4.291, 7.824, 1.83], [6.562, 6.099, 5.952], [4.22, 5.222, 1.461], [9.471, 2.58, 8.984], [7.183, 0.665, 2.051], [1.085, 0.382, 0.414], [9.55, 3.545, 1.974], [0.549, 7.701, 3.485], [9.357, 1.022, 1.331], [1.266, 11.016, 2.745], [2.04, 7.158, 5.681], [4.726, 1.832, 6.513], [3.723, 6.888, 10.61], [10.821, 8.497, 5.789], [7.293, 0.174, 8.735], [1.752, 5.175, 10.53], [1.492, 7.721, 0.479], [11.044, 9.381, 10.813], [0.278, 1.898, 2.134], [3.438, 0.78, 10.116], [5.612, 8.602, 6.321], [2.634, 1.569, 1.858], [8.261, 8.172, 6.38], [3.479, 3.517, 2.937], [6.42, 10.947, 4.276], [6.991, 9.013, 9.736], [3.698, 10.104, 0.559], [2.926, 0.782, 4.702], [10.519, 2.67, 11.058], [10.648, 7.035, 10.66]], "P": [[6.797, 5.742, 10.403], [4.177, 10.609, 10.34], [6.87, 10.635, 2.925], [10.189, 2.341, 1.416], [7.078, 10.49, 9.91]], "Si": [[2.351, 10.702, 3.901], [6.603, 2.87, 10.409], [9.741, 7.639, 6.612], [1.024, 8.151, 5.002], [11.014, 6.871, 9.099], [3.261, 1.461, 6.152], [2.113, 6.763, 10.506], [10.154, 4.763, 7.237], [0.34, 10.849, 10.382], [6.788, 7.657, 5.81], [4.333, 9.424, 1.906], [4.581, 6.632, 0.789]]}}, "run_times": ["melt and quench on the learned potential PET-MAD-S 1.6 (with VASP's single points, to correct its pressure), 6 runs (96 to 101 atoms): 4,830 to 8,516 s each on 4 vCPUs (AMD EPYC, Intel Xeon).", "r²SCAN+rVV10 relaxation in VASP, 6 runs (96 to 101 atoms): 375 to 1,699 s each on 16 vCPUs (AMD EPYC, Intel Xeon).", "r²SCAN response to a field in VASP, 4 runs (96 to 101 atoms): 1,073 to 1,647 s each on 16 vCPUs (AMD EPYC).", "r²SCAN response to a field in VASP (again, by damped steps, as the Born charges had missed their sum rule), 3 runs (97 to 101 atoms): 1,674 to 2,344 s each on 16 vCPUs (AMD EPYC).", "r²SCAN+rVV10 force constants in VASP, 4 runs (96 to 101 atoms): 726 to 1,093 s each on 16 vCPUs (Intel Xeon).", "r²SCAN+rVV10 elastic constants in VASP, 5 runs (96 to 101 atoms): 1,822 to 2,422 s each on 16 vCPUs (AMD EPYC).", "HSE06 levels in VASP, 4 runs (96 to 101 atoms): 73 to 266 s each on 16 vCPUs (AMD EPYC, Intel Xeon).", "r²SCAN optical spectrum in VASP, 4 runs (96 to 101 atoms): 527 to 660 s each on 16 vCPUs (AMD EPYC).", "r²SCAN+rVV10 elastic constants in VASP, with no result: 2,194 s on 16 vCPUs (Intel Xeon)."]}